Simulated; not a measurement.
{"formula": "MgZn5", "space_group": "Cmmm", "property": "electric field gradients and quadrupole couplings", "method": {"name": "r²SCAN", "program": "dft", "known_error": "In our tests on 74 crystals, 83 quadrupole couplings of various elements lay typically 10% from the measured ones, and within 25% four times in five, though small ones can be far off."}, "caution": "Some of these results are doubtful; see the notes after them.", "structure": {"cell": {"a": 3.929, "b": 11.729, "c": 3.951}, "sites": [["Mg", "2a", 0, 0, 0], ["Zn", "2c", 0.5, 0, 0.5], ["Zn", "4i", 0, 0.3262, 0], ["Zn", "4j", 0, 0.17, 0.5]], "relaxed_in": "r²SCAN", "starting_structure": "a calculated one from the Alexandria database"}, "values": {"sites": null}, "ground_state": {"method": "r²SCAN", "program": "dft", "energy_above_hull_meV_per_atom": 80, "magnetic_order": "none"}, "notes_on_the_results": {"notes": ["The gradients are for atoms at rest. Vzz is the tensor's principal value of largest size, in 10²¹ V/m², and η its asymmetry. C_Q is the size of eQVzz/h, for ⁶⁷Zn, which has spin 5/2 and Q = +122 mb (Stone, IAEA, INDC(NDS)-0833, 2021). A site's number counts its element's sites in the structure's order. None is given as a value, since a gradient at Zn didn't settle.", "At Zn1, Vzz = +0.33 along c and η = 0.46, so ⁶⁷Zn has C_Q = 0.982 MHz and its highest NQR line at 0.284 MHz. A coarser mesh of k-points changes it by 9%.", "The gradient at Zn2 didn't settle, since its Vzz of about +0.32 changes by 0.09 on a coarser mesh of k-points.", "At Zn3, Vzz = −0.28 along c and η = 0.33, so ⁶⁷Zn has C_Q = 0.826 MHz and its highest NQR line at 0.243 MHz. A coarser mesh of k-points changes it by 11%.", "Vzz at other sites: Mg +0.16 (with η = 0.94, so of unsure sign).", "At another element's site that isn't called unsure, a coarser mesh of k-points may change the gradient by up to a quarter, or by 0.04 × 10²¹ V/m² where it is small.", "The remaining notes are on the crystal's structure and ground state.", "Another structure of this formula, one from the Materials Project in space group C2/m, lies 26 meV per atom below the crystal."]}, "run_times": {"this_property": ["r²SCAN single point with electric field gradients (6 atoms, 4,200 k-points): 16 s on 16 vCPUs (AMD EPYC).", "r²SCAN single point with electric field gradients (6 atoms, 2,112 k-points): 30 s on 4 vCPUs (AMD EPYC).", "Together these used 6.3 vCPU-minutes."]}}